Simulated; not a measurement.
{"formula": "Rb3HgMn2Br9", "space_group": "P-3m1", "property": "band gap", "method": {"name": "HSE06, without phonons or spin–orbit coupling, but for the values that name the coupling", "program": "dft", "known_error": "We have no test on such magnets, and in our tests on 44 magnetic insulators of 3d metals HSE06 missed the measured gap by 0.7 eV on average."}, "notes": ["That is with the moments along c, and is only an estimate, since a magnet's band edges may be other states in the two methods.", "The remaining notes are on the crystal's structure and ground state.", "r²SCAN+U+rVV10 can choose the wrong magnetic order, or give one to a crystal that really has none."], "structure": {"cell": {"a": 7.623, "c": 9.347}, "sites": [["Rb", "1a", 0, 0, 0], ["Rb", "2d", "1/3", "2/3", 0.3352], ["Hg", "1b", 0, 0, 0.5], ["Mn", "2d", "1/3", "2/3", 0.8394], ["Br", "3e", 0.5, 0, 0], ["Br", "6i", 0.1704, 0.8296, 0.6726]], "relaxed_in": "r²SCAN+U+rVV10 (U = 1.7 eV on Mn)", "starting_structure": "a calculated one from the Alexandria database"}, "values": {"band_gap_eV": 1.89, "gap_type": "indirect", "valence_top_at": "K", "conduction_bottom_at": "Γ", "least_direct_gap_eV": 1.95, "least_direct_gap_at": "Γ", "band_gap_with_spin_orbit_eV": 1.85, "sizes_of_the_largest_moments_within_atomic_spheres_μB": {"Mn": 4.51}}, "ground_state": {"method": "r²SCAN+U+rVV10", "program": "dft", "energy_above_hull_meV_per_atom": 38, "band_gap_eV": 1.32, "band_gap_with_spin_orbit_eV": 1.28, "magnetic_order": "antiferromagnetic"}, "notes_on_the_results": {"notes": ["The gap with spin–orbit coupling is HSE06's, less the 0.04 eV that the coupling takes from the gap in r²SCAN+U+rVV10 on this structure."]}, "run_times": {"this_property": ["HSE06 single point with band energies (15 atoms, 18 k-points, bands at 2 k-points, spin-polarised): 58 s on 16 vCPUs (Intel Xeon)."]}}